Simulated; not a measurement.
{"material": "Rh", "structure_type": "fcc", "space_group": "Fm-3m (225)", "method": "Plane-wave PAW DFT, on a perfect, fully ordered crystal. r²SCAN, PBEsol and RPBE each relaxed it at 0 K within its space group, and searched its primitive cell for a lower electronic or magnetic state. Each keeps its own lattice. The main method is r²SCAN, whose lattice and moments any further method takes, with no such search. Spin–orbit coupling is left out unless it's named. The linearised Boltzmann equation was solved with harmonic phonons and their couplings from density-functional perturbation theory. It leaves out thermal expansion, anharmonicity, defects, and scattering by other electrons or by spins. A mean resistivity is that of the mean conductivity. A mean free path is the Fermi surface's ρλ over the resistivity, unless it's weighted by the current.", "lab_check": "This method passed its lab check on elemental metals. At room temperature the main method differed from the measured phonon-limited resistivities of 7 nonmagnetic cubic metals by 8% on average (6 too low), and gave no value for one hexagonal one. In the one magnet, whose scattering by spins it leaves out, it was 55% too low. It differed from less certain values for Ru by 13% on average (all too low).", "conventional_cell_by_method": {"r²SCAN": {"a_A": 3.8006}, "PBEsol": {"a_A": 3.7803}, "RPBE": {"a_A": 3.8538}}, "primitive_cell_in_r²SCAN": {"vectors_A": [[0.0, 1.9003, 1.9003], [1.9003, 0.0, 1.9003], [1.9003, 1.9003, 0.0]], "fractional_sites": [["Rh", 0.0, 0.0, 0.0]]}, "by_method": {"r²SCAN": {"resistivity_uohm_cm": {"295 K": 4.5, "373 K": 5.83, "673 K": 10.9}, "at_295_K": {"mean_free_path_nm": 7.18, "current_weighted_mean_free_path_nm": 7.86}, "on_the_0_K_Fermi_surface": {"electron_phonon_coupling": 0.413, "transport_coupling": 0.442, "log_mean_phonon_meV": 21.2, "squared_plasma_energy_eV2": 106.0}}, "PBEsol": {"resistivity_uohm_cm": {"295 K": 4.1, "373 K": 5.33, "673 K": 9.98}, "at_295_K": {"mean_free_path_nm": 7.85, "current_weighted_mean_free_path_nm": 8.53}, "on_the_0_K_Fermi_surface": {"electron_phonon_coupling": 0.374, "transport_coupling": 0.397, "log_mean_phonon_meV": 22.2, "squared_plasma_energy_eV2": 105.0}}, "RPBE": {"resistivity_uohm_cm": {"295 K": 4.96, "373 K": 6.4, "673 K": 11.9}, "at_295_K": {"mean_free_path_nm": 6.68, "current_weighted_mean_free_path_nm": 7.29}, "on_the_0_K_Fermi_surface": {"electron_phonon_coupling": 0.4, "transport_coupling": 0.425, "log_mean_phonon_meV": 20.0, "squared_plasma_energy_eV2": 93.8}}, "r²SCAN with spin–orbit coupling": {"resistivity_uohm_cm": {"295 K": 4.78, "373 K": 6.21, "673 K": 11.6}, "at_295_K": {"mean_free_path_nm": 6.91, "current_weighted_mean_free_path_nm": 7.54}, "on_the_0_K_Fermi_surface": {"electron_phonon_coupling": 0.412, "transport_coupling": 0.441, "log_mean_phonon_meV": 21.2, "squared_plasma_energy_eV2": 100.0}}}, "mean_resistivity_at_295_K": {"range_across_methods_as_percent_of_their_mean": 19.0, "over_copper's_in_the_same_functional": {"r²SCAN": 2.71, "PBEsol": 2.53, "RPBE": 2.66, "r²SCAN with spin–orbit coupling": 2.89}}, "convergence_in_r²SCAN_at_295_K": {"meshes": {"electrons": [24, 24, 24], "phonons": [6, 6, 6], "scattering": [24, 24, 24]}, "compared_with": {"electrons": [36, 36, 36], "phonons": [9, 9, 9], "scattering": [34, 34, 34]}, "largest_change_of_the_resistivity_along_an_axis_percent": 0.4}, "run_times": ["r²SCAN relaxation of the crystal, with a search for lower electronic states, in the DFT code (1 atoms): 16 s on 16 vCPUs (AMD EPYC).", "PBEsol relaxation of the crystal, with a search for lower electronic states, in the DFT code (1 atoms): 15 s on 16 vCPUs (AMD EPYC).", "RPBE relaxation of the crystal, with a search for lower electronic states, in the DFT code (1 atoms): 12 s on 16 vCPUs (AMD EPYC).", "r²SCAN phonons and phonon-limited resistivity, in the DFT code, 3 runs (1 atoms): 100 to 483 s each on 32 vCPUs (AMD EPYC).", "PBEsol phonons and phonon-limited resistivity, in the DFT code, 2 runs (1 atoms): 74 to 75 s each on 32 vCPUs (AMD EPYC).", "RPBE phonons and phonon-limited resistivity, in the DFT code, 2 runs (1 atoms): 67 to 74 s each on 32 vCPUs (AMD EPYC).", "r²SCAN with spin–orbit coupling phonons and phonon-limited resistivity, in the DFT code, 2 runs (1 atoms): 268 to 331 s each on 32 vCPUs (AMD EPYC)."]}